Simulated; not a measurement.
{"material": "Cmcm V₂B₃(010) on C2/m NbSb₂(20-1)", "family": "joints between two conductors", "design": {"substrate": "NbSb2", "film": "V2B3", "fit": 1}, "method": "One abrupt interface between two stoichiometric slabs in vacuum, at 0 K, with the film strained to the substrate. Indices are on the axes of each space group's standard setting. Each crystal was relaxed beforehand in r²SCAN+rVV10 in VASP. The learned potential PET-MAD ranked its faces and endings, and with D3 chose the arrangement, and but for magnetic metals and some other magnets set the film's thinning and inner displacements and each slab's far face, which DFT holds as they are. r²SCAN+rVV10 in our DFT code (PAW, 480 eV, dipole correction) relaxed up to 6 Å on each side of the interface, and the same atoms of each slab alone, for up to three pairs of endings. The values are those of the pair with the highest work of separation less the cost of its two cuts, which is the potential's less what the bare slabs gain in DFT.", "check_against_measurements": {"summary": "The works were compared with published values for 30 pairs. The 6 pairs of solid elements, whose values rest on estimated surface energies, were 0.27 J/m² off (root mean square), but the 24 of a metal on a carbide, nitride or boride, mostly measured as liquid drops and then raised by 28% (the median by which the solid metals' calculated surface energies exceed their liquids' measured surface tensions), were 1.3 J/m² too high on average, and their differences hardly beat predicting none (1.15 against 1.26 J/m²). The work functions of 41 faces, nearly all of elements, were 0.31 eV off, and 0.11 eV too low on average. Works between other compounds, and the distance, are unchecked. About a fifth of the library was added after this comparison: most of its magnets, ordered alloys and semimetals, every crystal of over 24 atoms, and those with Pr, Nd or a noble gas.", "properties": {"work of separation": {"bar": "missed, with an error in a change of 1.18 J/m², against a bar of 0.45 and 1.44 for predicting no change", "least_change_taken_as_resolved": "1.45 J/m²"}, "contact potential": {"bar": "missed, with an error in a change of 0.41 eV, against a bar of 0.30 and 0.82 for predicting no change", "least_change_taken_as_resolved": "0.45 eV"}}}, "warnings": ["Nothing tests how far the two crystals would react in time, or whether this interface could be grown. Other faces, endings or oxygen contents can give very different values."], "caution": "Some of these results are doubtful; see the notes after them.", "substrate": {"formula": "NbSb2", "space_group": "C2/m", "lattice_lengths_A": [10.262, 3.658, 8.371], "face": "(20-1)", "cells_in_the_ending": 1, "outer_planes_before_relaxing": "Sb, Sb at 0.3 Å, Nb at 1.0 Å, Nb at 2.1 Å", "on_the_relaxed_bare_face": "each element's outermost atom lies at a depth of 0.0 Å for Sb and 0.9 Å for Nb", "bare_work_function_eV": 4.81}, "film": {"formula": "V2B3", "space_group": "Cmcm", "lattice_lengths_A": [3.02, 18.328, 2.968], "face": "(010)", "cells_in_the_ending": 1, "outer_planes_before_relaxing": "V, B at 0.7 Å, B at 1.6 Å, V at 2.5 Å", "on_the_relaxed_bare_face": "each element's outermost atom lies at a depth of 0.0 Å for V and 0.6 Å for B", "note": "The lattice lengths are the unstrained crystal's, and the bare levels the strained film's.", "bare_work_function_eV": 4.17}, "fit": "9 cells of V₂B₃(010) on 3 of NbSb₂(20-1), with [103] along [132], in 80.2 Å² and 234 atoms; the film is strained by +2.8% and −3.3% in the plane and +0.2% along its normal", "values": {"work_of_separation_J_per_m2": 3.03, "shortest_distance_across_A": 2.52, "contact_potential_eV": -0.64}, "standard_errors": {}, "definitions": {"work_of_separation_J_per_m2": "The energy to part the interface into two relaxed slabs, with the film still strained.", "shortest_distance_across_A": "The shortest distance between an atom of the substrate and one of the film.", "contact_potential_eV": "The film's work function less the substrate's, on the bare faces that join."}, "search": ["the learned potential PET-MAD, with D3's dispersion, relaxed 32 placings, and has a work of separation of 3.38 J/m² for this one", "NbSb₂ ends, before relaxing and in one cell of its face, in Sb, Sb at 0.3 Å, Nb at 1.0 Å, Nb at 2.1 Å", "V₂B₃ ends, before relaxing and in one cell of its face, in V, B at 0.7 Å, B at 1.6 Å, V at 2.5 Å"], "other_endings": [], "bonding": "shortest distance across 2.52 Å (V–Sb, the film's atom first); contacts within 1.17 times their covalent radii and 0.7 Å of both atoms' shortest: V–Sb 22.5 per nm² at 2.52–3.33 Å, B–Sb 1.2 per nm² at 2.60 Å, V–Nb 5.0 per nm² at 3.11–3.31 Å", "structure": {"cell_A": [[-5.487, -7.305, 0.0], [5.487, -7.305, 0.0], [0.0, 0.0, 44.8]], "symbols": "Sb Sb Nb Nb Sb Sb Sb Sb Nb Nb Sb Sb Sb Sb Nb Nb Sb Sb Sb Sb Nb Nb Sb Sb Sb Sb Nb Nb Sb Sb Sb Sb Nb Nb Sb Sb Sb Sb Nb Nb Sb Sb Sb Sb Nb Nb Sb Sb Sb Sb Nb Nb Sb Sb V B B V B B V B B V V B B V B B V B B V V B B V B B V B B V V B B V B B V B B V V B B V B B V B B V V B B V B B V B B V V B B V B B V B B V V B B V B B V B B V V B B V B B V B B V V B B V B B V B B V V B B V B B V B B V V B B V B B V B B V V B B V B B V B B V V B B V B B V B B V V B B V B B V B B V V B B V B B V B B V V B B V B B V B B V V B B V B B V B B V", "substrate_atoms": 54, "positions_from_the_learned_potential_A": [[3.65, -8.09, 6.58], [-1.83, -4.89, 6.83], [-0.01, -2.78, 7.65], [-1.83, -7.18, 8.75], [-0.01, -5.09, 9.3], [3.65, -9.25, 9.68], [0.0, -0.05, 11.66], [0.0, -4.21, 11.98], [3.66, -9.43, 12.61], [0.0, -6.5, 13.77], [-1.83, -4.41, 14.4], [0.0, -1.27, 14.72], [0.02, -6.68, 16.7], [-1.84, -3.63, 17.08], [-0.02, -1.46, 17.58], [-1.8, -5.87, 19.01], [0.04, -3.74, 19.44], [3.58, -7.92, 19.55], [-3.66, -8.09, 6.58], [1.82, -4.89, 6.83], [-1.84, -10.09, 7.65], [1.82, -7.18, 8.75], [3.65, -5.09, 9.3], [-3.66, -9.25, 9.68], [-1.83, -7.35, 11.66], [-1.83, -11.51, 11.98], [-3.66, -9.43, 12.61], [3.66, -6.5, 13.77], [1.83, -4.41, 14.4], [-1.83, -8.57, 14.72], [3.67, -6.66, 16.71], [1.85, -3.54, 17.01], [-1.85, -8.75, 17.65], [1.87, -5.78, 18.77], [-1.84, -10.89, 19.61], [-3.82, -8.02, 19.74], [-0.01, -8.09, 6.58], [-0.0, -12.2, 6.83], [1.82, -10.09, 7.65], [-0.0, -14.48, 8.75], [-3.66, -5.09, 9.3], [-0.0, -9.25, 9.68], [1.83, -7.35, 11.66], [1.83, -11.51, 11.98], [-0.0, -9.43, 12.61], [-3.66, -6.5, 13.77], [0.0, -11.72, 14.4], [1.83, -8.57, 14.72], [-3.67, -6.64, 16.8], [0.02, -10.91, 17.12], [1.86, -8.82, 17.59], [-0.04, -13.09, 19.12], [1.96, -11.08, 19.76], [0.08, -7.94, 19.51], [2.09, -11.3, 38.22], [-1.26, -4.4, 37.7], [1.18, -10.08, 36.73], [-2.18, -3.18, 35.82], [1.18, -10.08, 35.0], [-1.26, -4.4, 34.14], [2.09, -11.3, 33.28], [2.39, -9.27, 32.41], [1.18, -10.08, 31.47], [-2.18, -3.18, 30.8], [1.18, -10.08, 29.16], [-2.18, -3.18, 28.49], [2.09, -11.3, 27.55], [2.4, -9.27, 26.68], [2.09, -11.3, 25.84], [-2.18, -3.19, 24.98], [-2.48, -5.22, 24.12], [-2.18, -3.17, 23.25], [2.08, -11.3, 22.39], [-1.32, -4.38, 21.66], [0.26, -8.86, 38.22], [2.4, -9.27, 37.7], [-0.65, -7.65, 36.73], [1.48, -8.05, 35.82], [-0.65, -7.65, 35.0], [2.4, -9.27, 34.14], [0.26, -8.87, 33.28], [0.57, -6.84, 32.41], [-0.65, -7.65, 31.47], [1.48, -8.05, 30.8], [-0.65, -7.65, 29.16], [1.48, -8.05, 28.49], [0.26, -8.87, 27.55], [0.57, -6.84, 26.68], [0.26, -8.87, 25.83], [1.48, -8.06, 24.98], [1.17, -10.09, 24.13], [1.47, -8.06, 23.26], [0.28, -8.88, 22.35], [2.4, -9.26, 21.7], [-1.57, -6.43, 38.22], [0.57, -6.84, 37.7], [-2.48, -5.21, 36.73], [-0.35, -5.62, 35.82], [-2.48, -5.21, 35.0], [0.57, -6.84, 34.14], [-1.57, -6.43, 33.28], [-1.26, -4.4, 32.41], [-2.48, -5.21, 31.47], [-0.35, -5.62, 30.8], [-2.48, -5.21, 29.16], [-0.35, -5.62, 28.49], [-1.57, -6.43, 27.55], [-1.26, -4.4, 26.68], [-1.57, -6.43, 25.83], [-0.35, -5.62, 24.97], [-0.65, -7.65, 24.11], [-0.37, -5.61, 23.23], [-1.56, -6.43, 22.3], [0.6, -6.79, 21.71], [-0.96, -2.37, 38.22], [1.18, -2.78, 37.7], [3.62, -8.46, 36.73], [0.26, -1.56, 35.82], [3.61, -8.46, 35.0], [1.18, -2.78, 34.14], [-0.96, -2.37, 33.28], [4.83, -7.65, 32.41], [3.61, -8.46, 31.47], [0.26, -1.56, 30.8], [3.61, -8.46, 29.16], [0.26, -1.56, 28.49], [-0.96, -2.37, 27.55], [4.83, -7.65, 26.68], [-0.96, -2.38, 25.84], [0.27, -1.57, 24.99], [-0.04, -3.59, 24.13], [0.27, -1.58, 23.27], [-0.95, -2.37, 22.36], [1.18, -2.77, 21.69], [2.7, -7.24, 38.22], [4.84, -7.65, 37.7], [1.79, -6.03, 36.73], [3.92, -6.43, 35.82], [1.79, -6.03, 35.0], [4.83, -7.65, 34.14], [2.7, -7.24, 33.28], [3.0, -5.21, 32.41], [1.79, -6.03, 31.47], [3.92, -6.43, 30.8], [1.79, -6.03, 29.16], [3.92, -6.43, 28.49], [2.7, -7.24, 27.55], [3.01, -5.21, 26.68], [2.7, -7.24, 25.84], [3.92, -6.43, 24.98], [3.62, -8.46, 24.14], [3.92, -6.42, 23.25], [2.7, -7.24, 22.39], [4.88, -7.64, 21.75], [0.87, -4.81, 38.22], [3.01, -5.22, 37.7], [-0.04, -3.59, 36.73], [2.09, -4.0, 35.82], [-0.04, -3.59, 35.0], [3.0, -5.21, 34.14], [0.87, -4.81, 33.28], [1.18, -2.78, 32.41], [-0.04, -3.59, 31.47], [2.09, -4.0, 30.8], [-0.04, -3.59, 29.16], [2.09, -4.0, 28.49], [0.87, -4.81, 27.55], [1.18, -2.78, 26.68], [0.87, -4.81, 25.83], [2.09, -4.0, 24.97], [1.78, -6.02, 24.13], [2.1, -4.0, 23.23], [0.86, -4.79, 22.35], [2.97, -5.27, 21.63], [-0.35, -12.92, 38.22], [-3.7, -6.03, 37.7], [-1.26, -11.71, 36.73], [0.87, -12.11, 35.82], [-1.26, -11.71, 35.0], [-3.7, -6.03, 34.14], [-0.35, -12.92, 33.28], [-0.04, -10.9, 32.41], [-1.26, -11.71, 31.47], [0.87, -12.11, 30.8], [-1.26, -11.71, 29.16], [0.87, -12.11, 28.49], [-0.35, -12.92, 27.55], [-0.04, -10.9, 26.68], [-0.35, -12.92, 25.84], [0.87, -12.12, 24.98], [-4.91, -6.84, 24.13], [0.86, -12.13, 23.24], [-0.36, -12.92, 22.31], [-3.7, -6.02, 21.64], [-2.17, -10.49, 38.22], [-0.04, -10.9, 37.7], [-3.09, -9.27, 36.73], [-0.96, -9.68, 35.82], [-3.09, -9.27, 35.0], [-0.04, -10.9, 34.14], [-2.18, -10.49, 33.28], [-1.87, -8.46, 32.41], [-3.09, -9.27, 31.47], [-0.96, -9.68, 30.8], [-3.09, -9.27, 29.16], [-0.96, -9.68, 28.49], [-2.18, -10.49, 27.55], [-1.87, -8.46, 26.68], [-2.17, -10.49, 25.83], [-0.96, -9.68, 24.97], [-1.27, -11.71, 24.12], [-0.96, -9.68, 23.22], [-2.17, -10.51, 22.34], [-0.04, -10.92, 21.68], [-4.0, -8.05, 38.22], [-1.87, -8.46, 37.7], [-4.92, -6.84, 36.73], [-2.79, -7.24, 35.82], [-4.92, -6.84, 35.0], [-1.87, -8.46, 34.14], [-4.01, -8.05, 33.28], [-3.7, -6.03, 32.41], [-4.92, -6.84, 31.47], [-2.79, -7.24, 30.8], [-4.92, -6.84, 29.16], [-2.79, -7.24, 28.49], [-4.01, -8.06, 27.55], [-3.7, -6.03, 26.68], [-4.0, -8.06, 25.83], [-2.78, -7.25, 24.96], [-3.08, -9.27, 24.12], [-2.76, -7.25, 23.22], [-4.0, -8.05, 22.39], [-1.83, -8.48, 21.59]], "relaxed_positions_A": [[3.65, -8.09, 6.58], [-1.83, -4.89, 6.83], [-0.01, -2.78, 7.65], [-1.83, -7.18, 8.75], [-0.01, -5.09, 9.3], [3.65, -9.25, 9.68], [0.0, -0.05, 11.66], [0.0, -4.21, 11.98], [3.66, -9.43, 12.61], [0.0, -6.5, 13.77], [-1.83, -4.41, 14.4], [0.0, -1.27, 14.72], [0.02, -6.69, 16.71], [-1.85, -3.62, 17.11], [-0.05, -1.46, 17.62], [-1.77, -5.89, 19.02], [0.0, -3.73, 19.48], [3.57, -7.89, 19.6], [-3.66, -8.09, 6.58], [1.82, -4.89, 6.83], [-1.84, -10.09, 7.65], [1.82, -7.18, 8.75], [3.65, -5.09, 9.3], [-3.66, -9.25, 9.68], [-1.83, -7.35, 11.66], [-1.83, -11.51, 11.98], [-3.66, -9.43, 12.61], [3.66, -6.5, 13.77], [1.83, -4.41, 14.4], [-1.83, -8.57, 14.72], [3.66, -6.65, 16.71], [1.84, -3.51, 17.04], [-1.82, -8.75, 17.66], [1.84, -5.75, 18.8], [-1.82, -10.89, 19.65], [-3.81, -8.01, 19.78], [-0.01, -8.09, 6.58], [-0.0, -12.2, 6.83], [1.82, -10.09, 7.65], [-0.0, -14.48, 8.75], [-3.66, -5.09, 9.3], [-0.0, -9.25, 9.68], [1.83, -7.35, 11.66], [1.83, -11.51, 11.98], [0.0, -9.43, 12.61], [-3.66, -6.5, 13.77], [0.0, -11.72, 14.4], [1.83, -8.57, 14.72], [-3.67, -6.66, 16.81], [0.04, -10.9, 17.14], [1.87, -8.79, 17.6], [-0.04, -13.1, 19.05], [1.95, -11.16, 19.85], [0.1, -7.98, 19.56], [2.1, -11.32, 38.29], [-1.26, -4.43, 37.78], [1.18, -10.11, 36.81], [-2.17, -3.21, 35.9], [1.18, -10.11, 35.08], [-1.26, -4.43, 34.21], [2.09, -11.33, 33.35], [2.4, -9.3, 32.49], [1.18, -10.11, 31.55], [-2.18, -3.21, 30.88], [1.18, -10.11, 29.23], [-2.17, -3.21, 28.57], [2.09, -11.33, 27.63], [2.4, -9.3, 26.76], [2.09, -11.33, 25.91], [-2.17, -3.21, 25.04], [-2.48, -5.24, 24.18], [-2.18, -3.2, 23.3], [2.09, -11.33, 22.44], [-1.32, -4.41, 21.71], [0.27, -8.89, 38.29], [2.4, -9.3, 37.78], [-0.65, -7.67, 36.81], [1.48, -8.08, 35.9], [-0.65, -7.67, 35.08], [2.4, -9.3, 34.21], [0.26, -8.89, 33.35], [0.57, -6.86, 32.49], [-0.65, -7.67, 31.55], [1.48, -8.08, 30.88], [-0.65, -7.67, 29.23], [1.48, -8.08, 28.57], [0.26, -8.89, 27.63], [0.57, -6.86, 26.76], [0.26, -8.89, 25.9], [1.48, -8.08, 25.03], [1.18, -10.11, 24.18], [1.47, -8.08, 23.29], [0.27, -8.91, 22.39], [2.39, -9.29, 21.72], [-1.56, -6.45, 38.29], [0.57, -6.86, 37.78], [-2.48, -5.24, 36.81], [-0.34, -5.64, 35.9], [-2.48, -5.24, 35.08], [0.57, -6.86, 34.21], [-1.56, -6.46, 33.35], [-1.26, -4.43, 32.49], [-2.48, -5.24, 31.55], [-0.35, -5.64, 30.88], [-2.48, -5.24, 29.23], [-0.35, -5.64, 28.57], [-1.56, -6.46, 27.63], [-1.26, -4.43, 26.76], [-1.56, -6.46, 25.9], [-0.35, -5.64, 25.03], [-0.65, -7.67, 24.17], [-0.37, -5.62, 23.28], [-1.57, -6.45, 22.34], [0.56, -6.81, 21.75], [-0.95, -2.4, 38.29], [1.18, -2.8, 37.78], [3.62, -8.48, 36.81], [0.26, -1.59, 35.9], [3.62, -8.48, 35.08], [1.18, -2.8, 34.21], [-0.96, -2.4, 33.35], [4.84, -7.67, 32.49], [3.62, -8.48, 31.55], [0.26, -1.59, 30.88], [3.62, -8.48, 29.23], [0.26, -1.59, 28.57], [-0.96, -2.4, 27.63], [4.84, -7.67, 26.76], [-0.96, -2.4, 25.91], [0.27, -1.59, 25.04], [-0.04, -3.61, 24.18], [0.27, -1.6, 23.32], [-0.96, -2.38, 22.39], [1.18, -2.78, 21.72], [2.7, -7.27, 38.29], [4.84, -7.67, 37.78], [1.79, -6.05, 36.81], [3.92, -6.46, 35.9], [1.79, -6.05, 35.08], [4.84, -7.67, 34.21], [2.7, -7.27, 33.35], [3.01, -5.24, 32.49], [1.79, -6.05, 31.55], [3.92, -6.46, 30.88], [1.79, -6.05, 29.23], [3.92, -6.46, 28.57], [2.7, -7.27, 27.63], [3.01, -5.24, 26.76], [2.7, -7.27, 25.9], [3.92, -6.45, 25.04], [3.62, -8.48, 24.18], [3.93, -6.46, 23.3], [2.69, -7.26, 22.42], [4.9, -7.66, 21.79], [0.88, -4.83, 38.29], [3.01, -5.24, 37.78], [-0.04, -3.61, 36.81], [2.09, -4.02, 35.9], [-0.04, -3.62, 35.08], [3.01, -5.24, 34.21], [0.87, -4.83, 33.35], [1.18, -2.8, 32.49], [-0.04, -3.61, 31.55], [2.09, -4.02, 30.88], [-0.04, -3.62, 29.23], [2.09, -4.02, 28.57], [0.87, -4.83, 27.63], [1.18, -2.8, 26.76], [0.87, -4.83, 25.9], [2.09, -4.02, 25.03], [1.79, -6.05, 24.18], [2.09, -4.03, 23.27], [0.87, -4.82, 22.38], [3.01, -5.3, 21.67], [-0.34, -12.95, 38.29], [-3.69, -6.05, 37.78], [-1.26, -11.73, 36.81], [0.87, -12.14, 35.9], [-1.26, -11.73, 35.08], [-3.7, -6.05, 34.21], [-0.35, -12.95, 33.35], [-0.04, -10.92, 32.49], [-1.26, -11.73, 31.55], [0.87, -12.14, 30.88], [-1.26, -11.73, 29.23], [0.87, -12.14, 28.57], [-0.35, -12.95, 27.63], [-0.04, -10.92, 26.76], [-0.35, -12.95, 25.91], [0.87, -12.13, 25.04], [-4.91, -6.86, 24.2], [0.87, -12.15, 23.31], [-0.34, -12.95, 22.39], [-3.71, -6.06, 21.71], [-2.17, -10.51, 38.29], [-0.04, -10.92, 37.78], [-3.09, -9.3, 36.81], [-0.95, -9.7, 35.9], [-3.09, -9.3, 35.08], [-0.04, -10.92, 34.21], [-2.17, -10.51, 33.35], [-1.87, -8.48, 32.49], [-3.09, -9.3, 31.55], [-0.96, -9.7, 30.88], [-3.09, -9.3, 29.23], [-0.96, -9.7, 28.57], [-2.17, -10.51, 27.63], [-1.87, -8.48, 26.76], [-2.17, -10.52, 25.9], [-0.96, -9.7, 25.03], [-1.26, -11.74, 24.17], [-0.95, -9.71, 23.28], [-2.17, -10.53, 22.41], [-0.04, -10.96, 21.74], [-4.0, -8.08, 38.29], [-1.87, -8.49, 37.78], [-4.92, -6.86, 36.81], [-2.78, -7.27, 35.9], [-4.92, -6.86, 35.08], [-1.87, -8.48, 34.21], [-4.0, -8.08, 33.35], [-3.7, -6.05, 32.49], [-4.92, -6.86, 31.55], [-2.78, -7.27, 30.88], [-4.92, -6.86, 29.23], [-2.78, -7.27, 28.57], [-4.0, -8.08, 27.63], [-3.7, -6.05, 26.76], [-4.0, -8.08, 25.9], [-2.78, -7.27, 25.03], [-3.08, -9.3, 24.18], [-2.76, -7.27, 23.28], [-3.99, -8.09, 22.45], [-1.85, -8.51, 21.67]], "largest_force_eV_per_A": 0.033}, "notes_on_the_results": {"warnings": ["NbSb₂ has few states at its Fermi level, which its faces, strain or doping can therefore move, and it's calculated without spin–orbit coupling."]}, "run_times": ["structure search with the learned potential PET-MAD and D3 (234 atoms): 332 s on 16 vCPUs (AMD EPYC).", "r²SCAN+rVV10 relaxation of a slab in our DFT code, 3 runs (54 to 234 atoms): 53 to 512 s each on 16 vCPUs (AMD EPYC, Intel Xeon).", "r²SCAN+rVV10 single point of a slab in our DFT code, 2 runs (180 to 234 atoms): 72 to 1,123 s each on 60 vCPUs (Intel Xeon).", "r²SCAN+rVV10 single point of a slab in our DFT code (54 atoms): 104 s on 16 vCPUs (AMD EPYC)."]}